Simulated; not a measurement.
{"material": "amorphous Ga₂₅As₂₄Ge₂₀Se₃₁", "family": "selector and phase-change alloys", "design": {"base": "Se", "second": "Ge", "second_percent": 20, "third": "Ga", "third_percent": 25, "fourth": "As", "fourth_percent": 24}, "nominal_atomic_percent": {"As": 24.0, "Ga": 25.0, "Ge": 20.0, "Se": 31.0}, "method": "A learned potential (a NEP) cooled 6 melts of about 100 atoms (starting temperature 1200 K) at 0.7 K/ps, under 0.3 GPa, and another, PET-MAD, annealed them. r²SCAN+rVV10 then relaxed each glass's atoms and volume at 0 K. The melts were cooled under a load, which was chosen to bring six trial glasses near their measured densities. So fast a quench leaves more disorder than a real glass has, and the composition may really crystallise or unmix. VASP then calculated the cells in r²SCAN+rVV10 at one k-point, without spin. A cell counts as relaxed if no force is over 0.15 eV/Å. A learned potential proposes how the ions follow a strain or a field, and directions in which it slides are pinned. That can leave one cell's modulus a fifth too high. The moduli are Voigt's averages, an upper bound. Neighbours are counted within 0.4 Å of the sum of their covalent radii but not across four-membered rings, and their means are over the atoms. The mean bond length averages each kind of bond's median. The formation energy is from the elements' crystals and molecules, whose runs had their own cutoff and k-meshes, with no correction. The electrons' responses are plain r²SCAN's. The spectrum is of independent electrons on a finer mesh, with the empty bands raised by HSE06's shift. Tauc's line is fitted where α is 100,000 to 400,000 per cm. The index is at 1550 nm, from that spectrum alone. The index leaves out the defects' absorption, below the Tauc gap or under 0.25 eV in r²SCAN. A nearly gapless cell's index can be a fifth from the others'.", "check_against_measurements": {"summary": "Against measurements on chalcogenide films and glasses, this method's mean error, and its root-mean-square error in a change, were: density 3% low and 4% (32 cases, and 1 with no value); Young's modulus 14% low and 20% (32 cases); index 7% high and 11% (18 cases); dielectric constant κ 4% high and 24% (8 cases, and 2 with no value); Tauc gap 22% low and 29% (27 cases). Over amorphous materials of all sorts, they were 1% high and 2% for 50 bond lengths, and 1% high and 13% for 53 coordination numbers. Between like materials the Tauc gap did no better than predicting no change. There were too few cases to judge dielectric constant κ. No formation energy or thermal conductivity was compared.", "properties": {"density": {"bar": "met", "least_change_taken_as_resolved": "10%"}, "Young's modulus": {"bar": "missed, with an error in a change of 20%, against a bar of 13% and 44% for predicting no change", "least_change_taken_as_resolved": "22%"}, "refractive index": {"bar": "missed, with an error in a change of 11%, against a bar of 3.5% and 22% for predicting no change", "least_change_taken_as_resolved": "13%"}, "mean bond length": {"bar": "missed, with an error in a change of 2.7% among films, against a bar of 2% and 22% for predicting no change", "least_change_taken_as_resolved": "4%"}, "mean coordination number": {"bar": "missed, with an error in a change of 13% (15% among films), against a bar of 10% and 69% for predicting no change", "least_change_taken_as_resolved": "17%"}}, "failed": {"Tauc gap, between like materials": "an error in a change of 29%, against a bar of 9% and 24% for predicting no change"}}, "remarks": ["Tauc's line is fitted to the cells' mean r²SCAN spectrum of independent electrons, raised by that much, where α is 100,000 to 400,000 cm⁻¹."], "density_g_per_cm3": {"mean": 4.967, "standard_error": 0.037, "cells": 6}, "youngs_modulus_gpa": {"mean": 49.136, "standard_error": 1.178, "cells": 6}, "refractive_index": {"mean": 3.66, "standard_error": 0.096, "cells": 4}, "static_dielectric_constant": {"mean": 17.44, "standard_error": 2.168, "cells": 2}, "tauc_gap_ev": {"mean": 0.906, "standard_error": 0.038, "cells": 4}, "mean_coordination": {"mean": 3.377, "standard_error": 0.018, "cells": 6}, "mean_bond_length_angstrom": {"mean": 2.472, "standard_error": 0.002, "cells": 6}, "formation_energy_ev_per_atom": {"mean": -0.236, "standard_error": 0.004, "cells": 6}, "reuss_lower_bound_on_youngs_modulus_gpa": 47.305, "neighbours": {"As": {"As": {"number": 0.931, "median_distance_angstrom": 2.47}, "Ga": {"number": 1.007, "median_distance_angstrom": 2.469}, "Ge": {"number": 1.382, "median_distance_angstrom": 2.486}, "Se": {"number": 0.049, "median_distance_angstrom": 2.444}}, "Ga": {"As": {"number": 0.967, "median_distance_angstrom": 2.469}, "Ge": {"number": 0.453, "median_distance_angstrom": 2.482}, "Se": {"number": 2.527, "median_distance_angstrom": 2.461}}, "Ge": {"As": {"number": 1.658, "median_distance_angstrom": 2.486}, "Ga": {"number": 0.567, "median_distance_angstrom": 2.482}, "Ge": {"number": 0.617, "median_distance_angstrom": 2.519}, "Se": {"number": 0.917, "median_distance_angstrom": 2.472}}, "Se": {"As": {"number": 0.038, "median_distance_angstrom": 2.444}, "Ga": {"number": 2.038, "median_distance_angstrom": 2.461}, "Ge": {"number": 0.591, "median_distance_angstrom": 2.472}}}, "spectrum": {"note": "Near and below the gap it includes the defect states that so fast a quench leaves.", "photon_energy_ev": [0.4, 0.9, 1.4, 1.9, 2.4, 2.9, 3.4, 3.9], "epsilon_2": [0.0, 2.994, 3.663, 5.72, 7.965, 9.679, 11.216, 12.297]}, "notes_on_the_results": {"remarks": ["Cell 1 gave no response to a field. The electrons didn't reach self-consistency.", "Cell 3 gave no response to a field. Its ε∞ was very uneven or far too large, as a level in the gap can make it, and is left out.", "HSE06's highest filled and lowest empty levels at Γ, which may be a defect's, lie 0.63, 0.99, 0.97, 0.95 eV apart in the cells. It puts the six levels on each side of the gap 0.36 eV further apart, on average, than r²SCAN does.", "The cells' own indices are 3.783, 3.855, 3.511, 3.475, and those cells' mean density is 4.932 g/cm³."]}, "run_times": ["melt and quench on a learned NEP in LAMMPS, and an anneal on PET-MAD-S 1.6, 6 runs (99 to 101 atoms): 1,168 to 1,708 s each on 4 vCPUs (AMD EPYC).", "r²SCAN+rVV10 relaxation in VASP, 6 runs (99 to 101 atoms): 306 to 936 s each on 16 vCPUs (AMD EPYC, Intel Xeon).", "r²SCAN response to a field in VASP, with no result: 5,063 s on 16 vCPUs (AMD EPYC).", "r²SCAN+rVV10 elastic constants in VASP, 6 runs (99 to 101 atoms): 746 to 939 s each on 16 vCPUs (AMD EPYC).", "HSE06 levels in VASP, 4 runs (99 to 101 atoms): 155 to 285 s each on 16 vCPUs (AMD EPYC).", "r²SCAN optical spectrum in VASP, 4 runs (99 to 101 atoms): 325 to 504 s each on 16 vCPUs (AMD EPYC).", "r²SCAN response to a field in VASP, 3 runs (99 to 101 atoms): 1,514 to 2,181 s each on 16 vCPUs (AMD EPYC).", "r²SCAN+rVV10 force constants in VASP, 3 runs (99 to 101 atoms): 582 to 808 s each on 16 vCPUs (AMD EPYC)."]}